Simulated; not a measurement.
{"formula": "Zr6Zn2In", "space_group": "Immm", "property": "orbital make-up of the electronic states", "method": {"name": "r²SCAN, with Löwdin's projections of the states", "program": "our DFT code", "known_error": "In our tests on 61 crystals, our DFT code and VASP agreed within 0.05 eV on a centre and 1 point on a share nine times in ten, but another choice of orbitals often changes a share by 10 to 60% of itself, and typically moves a centre by 0.1 eV, or by 0.3 for an early metal's d and 0.7 for a metal's p."}, "notes": ["Our DFT code projects the states on free atoms' orbitals, made orthogonal by Löwdin's method, and our own script averages over energy, so counts and shares are approximate.", "A shell's centre is the mean energy of the middle 80% of its filled states, over all its element's atoms, and its marks are the means around their 10% and 90% points. Its count includes its share of the bonds, so a formally empty shell has one too.", "In our tests against measurement (in arXiv:1505.05245 and arXiv:2007.11150), r²SCAN put the d states of Zn and Cd 1.6 to 3.2 eV too high.", "Energies are from the Fermi level, and states are counted down to −17 eV. A shell may have gaps between its marks, so its centre is a mean and needn't be a level. Weight in a distant band can pull a mark far out, and the centre too.", "Densities of states are of both spins, and are converged to about 5%, except beside narrow peaks and in dips. Those at the Fermi level are averaged over about 0.1 eV, so beside a steep edge they take in its tail.", "The rest of the states lies in shells that aren't named, such as most elements' outer s, or in no orbital, as between the atoms. Most metals' empty p shells aren't projected on, so their neighbours' counts and shares take in part of that weight.", "These states are calculated without spin–orbit coupling, which would split In 5p."], "caution": "The crystal's structure or ground state is in some doubt; see the notes after the results.", "structure": {"cell": {"a": 8.575, "b": 8.786, "c": 10.194}, "sites": [["Zr", "8l", 0, 0.2123, 0.1835], ["Zr", "8m", 0.2938, 0, 0.2466], ["Zr", "8n", 0.2972, 0.2901, 0], ["Zn", "4e", 0.1497, 0, 0], ["Zn", "4i", 0, 0, 0.3798], ["In", "2b", 0, 0.5, 0.5], ["In", "2d", 0.5, 0, 0.5]], "relaxed_in": "r²SCAN", "starting_structure": "a calculated one from the Alexandria database"}, "values": {"filled_shells": {"Zr 4d": {"electrons_per_atom": 3.2, "centre_eV": -1.3, "lower_mark_eV": -3.8, "upper_mark_eV": -0.3}, "Zn 3d": {"electrons_per_atom": 9.9, "centre_eV": -7.14, "lower_mark_eV": -7.5, "upper_mark_eV": -6.9}, "In 5s": {"electrons_per_atom": 1.2, "centre_eV": -6.01, "lower_mark_eV": -7.2, "upper_mark_eV": -3.0}, "In 5p": {"electrons_per_atom": 2.7, "centre_eV": -2.11, "lower_mark_eV": -4.1, "upper_mark_eV": -0.6}}, "states_at_the_fermi_level_per_eV_per_atom": 0.86, "mean_states_per_eV_per_atom_in_ranges_from_the_fermi_level": {"−1.5 to 0 eV": 1.13, "−0.3 to 0 eV": 0.96, "0 to 0.3 eV": 0.99, "0 to 1.5 eV": 0.84}, "shares_at_the_fermi_level_percent": {"Zr 4d": 86, "In 5p": 3, "Zn 3d": 1, "the rest": 11}, "states_at_the_fermi_level_per_eV_per_atom_of_its_element": {"Zr 4d": 1.1, "Zn 3d": 0.027, "In 5s": 0.014, "In 5p": 0.23}}, "ground_state": {"method": "r²SCAN", "program": "our DFT code", "energy_above_hull_meV_per_atom": 92, "magnetic_order": "antiferromagnetic", "kind_of_order_is_decided_in_this_method": false}, "notes_on_the_results": {"notes": ["Within 1.5 eV of the Fermi level the density of states, per eV and atom and averaged over about 0.1 eV, is highest (1.37) at −0.80 eV. It stays above half of that from −1.88 to +1.03 eV, which reaches beyond those 1.5 eV. Within 1.5 eV of the Fermi level it is lowest (0.62) at +1.10 eV.", "The remaining notes are on the crystal's structure and ground state.", "The magnetic order is undecided, since the lowest states are too close to rank with confidence. DFT often gives a metal weak moments that the real one lacks, so this one's may not be real."]}, "run_times": {"this_property": ["Our DFT code, r²SCAN single point with density of states (36 atoms, 4×4×4 k-mesh, 448-point k-mesh for the density of states, spin-polarised): 5.9 min on 16 vCPUs (AMD EPYC)."]}}